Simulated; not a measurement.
{"formula": "Hf3ZrSe8", "space_group": "R-3m", "property": "Bader charges", "method": {"name": "r²SCAN+rVV10, with Bader's analysis of the density", "program": "our DFT code", "known_error": "In our tests on over 100 crystals, our DFT code's and VASP's mean charges of an element differed by 0.01 e in the median, and by about 0.3 e at most, in perchlorates, where our DFT code's match a calculation with all the electrons."}, "notes": ["A Bader charge is not an oxidation state: in a salt it's usually smaller, and in an alloy it also counts how the atoms share the space.", "Our own script averages the atoms' charges, and gives any maximum of the density on a bond between two like atoms of a non-metal or metalloid to those atoms.", "The values leave out spin–orbit coupling.", "The remaining notes are on the crystal's structure and ground state.", "With spin–orbit coupling a gap in r²SCAN+rVV10 is usually too narrow, so it needn't be nearer the real one than the gap without."], "caution": "The crystal's structure or ground state is in some doubt; see the notes after the results.", "structure": {"cell": {"a": 7.526, "c": 19.068}, "sites": [["Hf", "9d", 0.5, 0, 0.5], ["Zr", "3b", 0, 0, 0.5], ["Se", "6c", 0, 0, 0.2483], ["Se", "18h", 0.1654, 0.8346, 0.0848]], "relaxed_in": "r²SCAN+rVV10", "starting_structure": "a calculated one from the Alexandria database"}, "values": {"mean_charges_e": {"Hf": 2.09, "Zr": 2.04, "Se": -1.04}, "mean_basin_volumes_Å3": {"Hf": 13.0, "Zr": 13.2, "Se": 32.4}}, "ground_state": {"method": "r²SCAN+rVV10", "program": "our DFT code", "energy_above_hull_meV_per_atom": 9, "magnetic_order": "none"}, "notes_on_the_results": {"notes": ["The remaining notes are on the crystal's structure and ground state.", "The crystal's relaxation began in space group C2/m with 12 atoms in the primitive cell, and ended within 0.03 Å of the higher symmetry of space group R-3m.", "At its size, the gap in r²SCAN+rVV10 is typically 20 to 40% too narrow, by our tests, and can be under half the real one."]}, "run_times": {"this_property": ["Our DFT code, r²SCAN+rVV10 single point with Bader charges (12 atoms, 5×5×5 k-mesh): 14 s on 16 vCPUs (AMD EPYC)."]}}